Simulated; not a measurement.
{"formula": "NaLiUCl6", "space_group": "P-31c", "property": "band gap", "method": {"name": "HSE06, without phonons or spin–orbit coupling", "program": "dft", "known_error": "We have no test on such magnets, and in our tests on four magnetic dioxides of actinides HSE06 missed the measured gap by 0.3 eV on average."}, "notes": ["HSE06's band edges were sought on its k-mesh, at points where the ground state's bands lie at or near their edges, and where its own levels pointed to a narrower gap. So a place that symmetry doesn't fix is usually taken from those bands, and is only rough.", "Spin–orbit coupling, which is left out, splits a partly filled f shell, and may change this gap markedly.", "Coordinates of k are in the reciprocal axes of the conventional cell.", "The remaining notes are on the crystal's structure and ground state.", "The ground state's moments on uranium are the spins alone, without the orbital moments that spin–orbit coupling brings. The real moments on uranium, and their order, may be quite different, or they may vanish.", "r²SCAN+U can choose the wrong magnetic order, or give one to a crystal that really has none."], "caution": "Some of these results are doubtful; see the notes after them.", "values": {"band_gap_eV": 3.3, "gap_type": "direct", "valence_top_at": "near k = (0.64, −0.29, 0.28)", "conduction_bottom_at": "near k = (0.64, −0.29, 0.28)", "least_direct_gap_eV": 3.3, "band_gap_with_spin_orbit_eV": null, "sizes_of_the_largest_moments_within_atomic_spheres_μB": {"U": 1.88}}, "structure": {"cell": {"a": 6.629, "c": 12.454}, "sites": [["Na", "2b", 0, 0, 0], ["Li", "2c", "1/3", "2/3", 0.25], ["U", "2d", "2/3", "1/3", 0.25], ["Cl", "12i", 0.0052, 0.3542, 0.1305]], "relaxed_in": "r²SCAN+U (U = 1 eV on uranium)", "starting_structure": "a calculated one from the Alexandria database"}, "ground_state": {"method": "r²SCAN+U", "program": "dft", "energy_above_hull_meV_per_atom": 0, "band_gap_eV": 1.9, "band_gap_with_spin_orbit_eV": 1.55, "magnetic_order": "ferromagnetic", "kind_of_order_is_decided_in_this_method": false}, "notes_on_the_results": {"notes": ["Both edges belong to the majority spin.", "The valence bands are as high at a point near k = (0.33, 0.33, 0.17), to within 0.01 eV.", "The conduction bands are as low at M, to within 0.01 eV.", "HSE06's state is the lower of two that were found with the d or f orbitals filled differently, by 95 meV per atom.", "HSE06 with spin–orbit coupling isn't set up here for magnets. The change that the coupling makes in r²SCAN+U would leave a gap of 2.95 eV, but what it does to this partly filled shell there needn't hold in HSE06.", "The remaining notes are on the crystal's structure and ground state.", "The magnetic order is undecided, since the lowest states are too close to rank with confidence."]}, "run_times": {"this_property": ["HSE06 single point with band energies (18 atoms, 32 k-points, bands at 2 k-points, spin-polarised): 9.2 min on 16 vCPUs (Intel Xeon).", "HSE06 single point with band energies (18 atoms, 32 k-points, bands at 2 k-points, spin-polarised): 4.1 min on 32 vCPUs (Intel Xeon).", "PBEsol+U single point, 2 runs (18 atoms, 12 k-points, spin-polarised): 16 to 24 s each on 4 vCPUs (Intel Xeon).", "PBEsol+U search for the lowest filling of the orbitals (18 atoms, 12 k-points, spin-polarised, light settings): 79 s on 4 vCPUs (Intel Xeon).", "Together these used 4.8 vCPU-hours."]}}